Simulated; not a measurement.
{"formula": "Ni6SnSb", "space_group": "Pmm2", "property": "optical response and colour of a metal", "method": {"name": "r²SCAN", "program": "dft", "known_error": "In our tests on 21 metals, its reflectance near 633 nm missed the measured one by 4 percentage points in the median, but by 19 to 28 in copper, TiN and AuAl₂, and in an earlier test by 38 in VN."}, "notes": ["The spectrum is that of independent particles, without local fields or spin–orbit coupling. The free electrons' damping isn't calculated, but taken as 0.1 eV. The transitions between bands are smeared by 0.1 eV, and their lifetimes, which would smooth peaks and dips, are left out.", "A reflectance is a flat surface's at normal incidence, and the colour is that of its mirror reflection in daylight. They and ε are means over polarisations. The film is free-standing and has that mean ε, and the sunlight is AM1.5G. The sphere is far smaller than the wavelength, and a value for a range is a mean over photon energy.", "The lowest plasmon is taken as the first energy at which ε₁ rises through zero with an ε₂ under 2, or under 5 if that zero is sharp. The strongest peak of energy loss can lie far higher. Over 8 eV ε₁ often grazes zero, so the plasmon can be many eV wide, and another zero could have counted. Its energy hasn't been tested against measurement."], "values": {"unscreened_plasma_energy_of_free_electrons_eV": 4.75, "least_unscreened_plasma_energy_over_polarisations_eV": 3.91, "polarisation_of_plasmon_and_onset": "along a", "lowest_plasmon_eV": 17.16, "interband_onset_eV": null, "reflectance_percent": {"450 nm": 41, "550 nm": 53, "633 nm": 58, "650 nm": 59}, "permittivity_at_633_nm": {"ε1": -5.6, "ε2": 14}, "interband_ε2": {"0.5 eV": 54, "0.75 eV": 37, "1 eV": 29, "1.25 eV": 26, "1.5 eV": 22, "2 eV": 14, "3 eV": 7.4, "5 eV": 8.6}, "plasmonic_quality_−ε1/ε2_at_633_nm": 0.39, "colour_CIELAB": {"L*": 78, "a*": -1, "b*": 12, "C*": 12}, "sunlight_absorbed_by_an_opaque_piece_percent": 40, "daylight_through_a_10_nm_film_percent": 34, "width_of_hyperbolic_range_eV": 0.0, "absorption_of_a_small_sphere_in_water_um2_per_um3": {"400 to 700 nm": 24, "700 to 1350 nm": 5.6}, "mean_interband_ε2_from_800_to_2500_nm": 32}, "structure": {"cell": {"a": 4.238, "b": 5.272, "c": 4.484}, "sites": [["Ni", "1a", 0, 0, 0], ["Ni", "1d", 0.5, 0.5, 0.3822], ["Ni", "2g", 0, 0.2482, 0.5165], ["Ni", "2h", 0.5, 0.2468, 0.8611], ["Sn", "1b", 0, 0.5, 0.0127], ["Sb", "1c", 0.5, 0, 0.3643]], "relaxed_in": "r²SCAN", "starting_structure": "a calculated one from the Materials Project"}, "ground_state": {"method": "r²SCAN", "program": "dft", "energy_above_hull_meV_per_atom": 17, "magnetic_order": "none"}, "notes_on_the_results": {"notes": ["The free electrons' plasma energy is 4.75 eV (5.4 along a, 3.9 along b and 4.9 along c). The plasmon is given for light polarised along a, where the crystal conducts best. That polarisation's ε₁ first rises through zero at 2.80 eV, but with an ε₂ of 7.9 that is too damped to count as a plasmon. The lowest zero that is sharp, or has little loss, is the plasmon at 17.16 eV.", "Up to 8 eV, the mean ε₂ of the transitions between bands has a local peak of 9.3 at 4.6 eV. For light polarised along a, the ε₂ of the transitions between bands is already over 1 at 0.3 eV, the lowest energy that is looked at, so no onset is given. A clear window, in which it stays under 1 just above the plasmon, is looked for only where the plasmon lies under 5 eV.", "At 633 nm, depending on the polarisation, it reflects 58% along a, 56% along b and 60% along c, a contrast of 4 points.", "The absorption of a small sphere of it in water has no strong, clear peak between 0.5 and 5 eV. The sphere's plasmon needs ε₁ near −3.5 and a small ε₂.", "From 6.60 eV to 7.10 eV, ε₁ is negative for one polarisation and positive for another, and that is the widest of several such stretches. But to count as hyperbolic it has to be larger in size than ε₂ in both, and no such range is 0.05 eV wide. Within that stretch it comes nearest at 7.00 eV, where ε is 0.32 + 7.8i along a, 0.01 + 7.7i along b and −0.63 + 6.7i along c."]}, "run_times": {"this_property": ["r²SCAN single point with independent-particle optics (8 atoms, 588 k-points, 294-point k-mesh for the optics, 135 bands, k·p interpolation between the k-points): 2.0 min on 4 vCPUs (AMD EPYC)."]}}